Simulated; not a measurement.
{"formula": "C12H14O2", "space_group": "P-1", "property": "band gap", "method": {"name": "HSE06, without phonons or spin–orbit coupling, but for the values that name the coupling", "program": "dft", "known_error": "In our tests on crystals of molecules or rare-gas atoms, HSE06's gap was 2 to 4.6 eV narrower than our G₀W₀'s and 3.8 narrower than one measured band gap, though 0.3 above one edge of absorption."}, "notes": ["HSE06's band edges were sought on its k-mesh, at points where the ground state's bands lie at or near their edges, and where its own levels pointed to a narrower gap. So a place that symmetry doesn't fix is usually taken from those bands, and is only rough.", "Coordinates of k are in the reciprocal axes of the conventional cell."], "values": {"band_gap_eV": 5.68, "gap_type": "indirect, but nearly direct", "valence_top_at": "zone-boundary point k = (0.5, 0.5, 0)", "conduction_bottom_at": "near k = (0.39, 0.02, −0.19)", "least_direct_gap_eV": 5.7, "least_direct_gap_at": "near k = (0.46, 0.09, −0.24)", "band_gap_with_spin_orbit_eV": 5.68}, "structure": {"cell": {"a": 6.466, "b": 7.049, "c": 10.5, "alpha": 78.08, "beta": 73.97, "gamma": 82.55}, "sites": [["C", "2i", 0.0151, 0.047, 0.2567], ["C", "2i", 0.0155, 0.298, 0.8884], ["C", "2i", 0.0727, 0.2978, 0.7366], ["C", "2i", 0.0693, 0.8316, 0.2936], ["C", "2i", 0.1596, 0.7639, 0.4246], ["C", "2i", 0.2233, 0.6413, 0.0561], ["C", "2i", 0.2949, 0.9319, 0.417], ["C", "2i", 0.3158, 0.8042, 0.2201], ["C", "2i", 0.328, 0.6421, 0.3377], ["C", "2i", 0.3642, 0.9889, 0.2622], ["C", "2i", 0.3705, 0.7809, 0.0754], ["C", "2i", 0.4175, 0.4622, 0.3541], ["H", "2i", 0.0496, 0.4467, 0.6837], ["H", "2i", 0.0548, 0.1524, 0.9419], ["H", "2i", 0.1153, 0.3966, 0.9082], ["H", "2i", 0.0553, 0.7029, 0.5212], ["H", "2i", 0.2062, 0.0544, 0.462], ["H", "2i", 0.2425, 0.249, 0.6998], ["H", "2i", 0.2548, 0.6392, 0.9487], ["H", "2i", 0.2595, 0.4936, 0.1067], ["H", "2i", 0.345, 0.9236, 0.014], ["H", "2i", 0.4301, 0.8809, 0.4614], ["H", "2i", 0.5207, 0.0473, 0.2176], ["H", "2i", 0.3828, 0.3704, 0.4528], ["H", "2i", 0.4708, 0.5981, 0.728], ["H", "2i", 0.4591, 0.2679, 0.96], ["O", "2i", 0.1558, 0.8654, 0.7506], ["O", "2i", 0.1997, 0.1373, 0.2262]], "relaxed_in": "r²SCAN+rVV10", "starting_structure": "a measured one from the Crystallography Open Database"}, "ground_state": {"method": "r²SCAN+rVV10", "program": "dft", "energy_above_hull_meV_per_atom": 198, "band_gap_eV": 4.62, "magnetic_order": "none"}, "notes_on_the_results": {"notes": ["Spin–orbit coupling doesn't change the gap in r²SCAN on this structure, and so is taken not to change HSE06's.", "The remaining notes are on the crystal's structure and ground state.", "Its volume ends 8% smaller than in the measured structure from which it began. The calculation leaves out thermal and zero-point expansion."]}, "run_times": {"this_property": ["HSE06 single point with band energies (56 atoms, 18 k-points, bands at 8 k-points): 40 s on 16 vCPUs (Intel Xeon).", "r²SCAN single point, 2 runs (56 atoms): 8 s (24 k-points) and 21 s (90 k-points) on 16 vCPUs (Intel Xeon).", "r²SCAN single point with band energies, 3 runs (56 atoms, 24 k-points): from 7 s (bands at 38 k-points) to 34 s (bands at 114 k-points) on 16 vCPUs, summing to 58 s.", "r²SCAN+SOC single point with band energies (56 atoms, 24 k-points, with a search for the band edges over many further k-points): 26 s on 16 vCPUs (Intel Xeon).", "Together these used 41 vCPU-minutes.", "Of these, the runs added for a study of the band edges with spin–orbit coupling (methods run: r²SCAN, r²SCAN+SOC) used 30 vCPU-minutes.", "A calculation may also rest on runs that weren't added for it."]}}